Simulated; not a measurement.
{"formula": "W3RhB3", "space_group": "Cmcm", "property": "relaxed structure and formation energy", "method": {"name": "r²SCAN", "program": "our DFT code", "known_error": "On alloys and other crystals with few anions or none in our tests, it missed measured formation enthalpies by 0.05 eV per atom and volumes by 1.5% on average. Its competing phases and elements may have used any of our builds. Put on one zero, their energies agreed within 0.13 meV per atom in nine of ten, but about one magnetic run in fifty ended in another state."}, "notes": ["A learned potential took the relaxation's first steps, and DFT finished it. No distortion of lower symmetry was looked for, except any that an order of spins or orbitals brings, so the crystal may be unstable against one.", "The values with spin–orbit coupling rest on a further run, with no atom moved. All the others leave it out. In our tests on six compounds, our DFT code and VASP differed by 0.01 eV per atom on average in the coupling's effect on the formation energy.", "The hull is built from a list of measured and predicted phases of these elements, in the same method. Most of those were relaxed by a learned potential and then loosely by DFT, which in a few left the potential's cell as it was.", "In our tests the cohesive energies of 22 transition metals missed by 0.4 eV per atom on average, and a compound carries its elements' errors in proportion.", "The states at the Fermi level are averaged over about 0.1 eV.", "A label such as W1 counts that element's sites, in the structure's order.", "The formation energy is relative to bcc W, fcc Rh and α-rhombohedral B.", "Our list of phases has no other structure of this formula, so none was compared."], "values": {"formation_energy_eV_per_atom": -0.358, "energy_above_hull_meV_per_atom": 11, "cohesive_energy_eV_per_atom": 7.2, "band_gap_eV": 0.0, "states_at_fermi_level_per_eV_per_atom": 0.44, "unenhanced_sommerfeld_coefficient_mJ_per_K2_per_mol_of_atoms": 1.03, "density_g_per_cm3": 14.93, "volume_Å3_per_atom": 10.92, "magnetic_order": "none", "formation_energy_with_spin_orbit_eV_per_atom": -0.341, "band_gap_with_spin_orbit_eV": 0.0, "states_at_fermi_level_with_spin_orbit_per_eV_per_atom": 0.4, "dimensions_of_bonding": 3, "is_polar": false, "nearest_neighbours_Å": {"B–B": 1.84, "Rh–B": 2.17, "W–B": 2.29}, "neighbours": {"W1": "7 B (4 at 2.36, 2 at 2.41 and 1 at 2.51 Å), 2 Rh at 2.77 Å and 8 W (4 at 2.88, 2 at 2.89 and 2 at 3.19 Å)", "W2": "6 B (4 at 2.29 to 2.30 and 2 at 2.66 to 2.70 Å), 3 Rh (2 at 2.75 and 1 at 2.77 Å) and 8 W at 2.88 to 3.19 Å", "Rh": "4 B at 2.17 Å and 8 W (4 at 2.75 and 4 at 2.77 Å)", "B1": "2 B at 1.84 Å (113° apart) and 7 W (4 at 2.29, 2 at 2.41 and 1 at 2.51 Å)", "B2": "1 B at 1.84 Å, 2 Rh at 2.17 Å and 6 W (4 at 2.30 to 2.36 and 2 at 2.66 to 2.70 Å)"}, "shortest_distances_of_other_pairs_Å": {"Rh–Rh": 3.19}, "lowest_mixture_of_other_formulas": [{"formula": "WB", "space_group": "I4_1/amd", "share_of_atoms": 0.786, "formation_energy_eV_per_atom": -0.379, "structure_is_from": "the Materials Project"}, {"formula": "WRh3", "space_group": "P6_3/mmc", "share_of_atoms": 0.143, "formation_energy_eV_per_atom": -0.28, "structure_is_from": "the Materials Project"}, {"formula": "RhB", "space_group": "P6_3/mmc", "share_of_atoms": 0.071, "formation_energy_eV_per_atom": -0.435, "structure_is_from": "the Materials Project"}], "energy_above_that_mixture_meV_per_atom": 11}, "structure": {"cell": {"a": 3.195, "b": 8.636, "c": 11.079}, "sites": [["W", "4c", 0, 0.0011, 0.25], ["W", "8f", 0, 0.2858, 0.1136], ["Rh", "4a", 0, 0, 0], ["B", "4c", 0, 0.7103, 0.25], ["B", "8f", 0, 0.4066, 0.6111]], "relaxed_in": "r²SCAN", "before_relaxation": {"source": "a guess, made by putting other elements into another crystal's structure, and relaxing or resizing it with learned potentials", "space_group": "Cmcm", "cell": {"a": 3.176, "b": 8.616, "c": 11.083}, "sites": [["W", "4c", 0, 0.0003, 0.25], ["W", "8f", 0, 0.2851, 0.1124], ["Rh", "4a", 0, 0, 0], ["B", "4c", 0, 0.7084, 0.25], ["B", "8f", 0, 0.4078, 0.6109]]}}, "notes_on_the_results": {"notes": ["The relaxed crystal is itself among the listed phases, one built by analogy with a form of W₃CoB₃.", "No lower state came from starting with parallel or opposed spins."]}, "run_times": {"relaxation_and_ground_state": ["The learned potential PET-MAD, first guess at the structure, which DFT may not use (14 atoms): 22 s on 4 vCPUs (AMD EPYC).", "Our DFT code, r²SCAN single point, 5 runs (14 atoms): from 10 s (192 k-points, light settings) to 19 s (192 k-points, spin-polarised, light settings) on 4 vCPUs (AMD EPYC), summing to 75 s.", "Our DFT code, r²SCAN single point, 6 runs: from 8 s (14 atoms, 192 k-points, spin-polarised, light settings) to 18 s (28 atoms, 96 k-points, spin-polarised, light settings) on 16 vCPUs (AMD EPYC), summing to 84 s.", "Our DFT code, r²SCAN relaxation (14 atoms, 288 k-points, 6 steps): 11 s on 16 vCPUs (AMD EPYC).", "Our DFT code, r²SCAN single point with band energies (14 atoms, 288 k-points, bands at 274 k-points): 20 s on 16 vCPUs (AMD EPYC).", "Our DFT code, r²SCAN single point with density of states (14 atoms, 180 k-points, 1,440-point k-mesh for the density of states): 11 s on 16 vCPUs (AMD EPYC).", "Our DFT code, r²SCAN+SOC single point with density of states (14 atoms, 180 k-points, 1,440-point k-mesh for the density of states): 39 s on 16 vCPUs (AMD EPYC).", "Together these used 50 vCPU-minutes."]}}